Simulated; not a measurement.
{"formula": "EuTa2O6", "space_group": "P4/mmm", "property": "relaxed structure and formation energy", "method": {"name": "r²SCAN", "program": "dft", "known_error": "On oxides and halides in our tests, it missed measured formation enthalpies by 0.07 eV per atom and volumes by 1% on average. Its competing phases and elements may have used one too. Put on one zero, their energies agreed within 0.13 meV per atom in nine of ten, but about one magnetic run in fifty ended in another state."}, "notes": ["A learned potential took the relaxation's first steps, and DFT finished it. No distortion of lower symmetry was looked for, except any that an order of spins or orbitals brings, so the crystal may be unstable against one.", "The values with spin–orbit coupling rest on a further run, with no atom moved and the spins started along c. All the others leave it out.", "The hull is built from a list of measured and predicted phases of these elements, in the same method. Most of those were relaxed by a learned potential and then loosely by DFT, which in a few left the potential's cell as it was.", "In our tests the cohesive energies of 22 transition metals missed by 0.4 eV per atom on average, and a compound carries its elements' errors in proportion.", "A label such as O1 counts that element's sites, in the structure's order.", "The formation energy is relative to distorted bcc Eu (antiferromagnetic in r²SCAN), bcc Ta and O₂ molecules.", "A real form can lie above another if it is made at high pressure or temperature. DFT can also misrank two forms, as r²SCAN puts rutile above anatase, and hcp Co above bcc.", "r²SCAN can make the volume of a compound of divalent Eu 5% too small.", "r²SCAN can choose the wrong magnetic order in a metal."], "caution": "Some of these results are doubtful; see the notes after them.", "structure": {"cell": {"a": 3.932, "c": 7.954}, "sites": [["Eu", "1a", 0, 0, 0], ["Ta", "2h", 0.5, 0.5, 0.2599], ["O", "1c", 0.5, 0.5, 0], ["O", "1d", 0.5, 0.5, 0.5], ["O", "4i", 0, 0.5, 0.2299]], "relaxed_in": "r²SCAN", "before_relaxation": {"source": "a calculated one from the Materials Project", "space_group": "P4/mmm", "cell": {"a": 3.937, "c": 7.966}, "sites": [["Eu", "1a", 0, 0, 0], ["Ta", "2h", 0.5, 0.5, 0.26], ["O", "1c", 0.5, 0.5, 0], ["O", "1d", 0.5, 0.5, 0.5], ["O", "4i", 0, 0.5, 0.2303]]}}, "values": {"formation_energy_eV_per_atom": -3.262, "energy_above_hull_meV_per_atom": 22, "cohesive_energy_eV_per_atom": 7.17, "band_gap_eV": 0.0, "states_at_fermi_level_per_eV_per_atom": null, "unenhanced_sommerfeld_coefficient_mJ_per_K2_per_mol_of_atoms": null, "density_g_per_cm3": 8.23, "volume_Å3_per_atom": 13.67, "magnetic_order": "antiferromagnetic", "kind_of_order_is_decided_in_this_method": true, "net_moment_μB_per_formula_unit": 0.0, "formation_energy_with_spin_orbit_eV_per_atom": -3.261, "band_gap_with_spin_orbit_eV": 0.0, "states_at_fermi_level_with_spin_orbit_per_eV_per_atom": null, "dimensions_of_bonding": 3, "is_polar": false, "nearest_neighbours_Å": {"Ta–O": 1.91, "Eu–O": 2.69}, "neighbours": {"Eu": "12 O (8 at 2.69 and 4 at 2.78 Å) [EuO₁₂ cuboctahedron]", "Ta": "6 O (1 at 1.91, 4 at 1.98 and 1 at 2.07 Å) [TaO₆ octahedron, angles 83 to 97°]", "O1": "2 Ta at 2.07 Å (180° apart) and 4 Eu at 2.78 Å", "O2": "2 Ta at 1.91 Å (180° apart)", "O3": "2 Ta at 1.98 Å (166° apart) and 2 Eu at 2.69 Å"}, "shortest_distances_of_other_pairs_Å": {"Eu–Ta": 3.46, "Ta–Ta": 3.82, "Eu–Eu": 3.93}, "lowest_mixture_of_other_formulas": [{"formula": "EuTa4O11", "space_group": "P6_322", "share_of_atoms": 0.593, "formation_energy_eV_per_atom": -3.213, "structure_is_by_analogy": true}, {"formula": "Eu2Ta2O7", "space_group": "Cmcm", "share_of_atoms": 0.407, "formation_energy_eV_per_atom": -3.303, "structure_is_from": "the Materials Project"}], "energy_above_that_mixture_meV_per_atom": -12}, "measured": ["Measured on EuTa2O6 (Pmmm): volume 13.02 Å³/atom (diffraction)."], "notes_on_the_results": {"notes": ["The crystal lies 22 meV per atom above another structure of this formula, a measured one (COD 9015926) in space group Pnma. That structure has a formation energy of −3.284 eV per atom and 13.0 Å³ per atom, and is listed with 36 atoms in its primitive cell. On its own mesh of k-points, that structure's gap is 0.1 eV in r²SCAN (a full calculation may find another magnetic order, and a gap that differs by about 1 eV).", "The relaxed crystal is itself among the listed phases, one from the Materials Project, and the Materials Project or the COD lists a sample in its space group.", "It has no gap, as the valence and conduction bands overlap, by at least 0.11 eV. r²SCAN puts europium's filled 4f states too high, which often closes a gap. In that functional the crystal's electrons nearly fill whole bands, so the real one may well be a semiconductor.", "With spin–orbit coupling any gap is at most 0.02 eV.", "No value is given for the states at the Fermi level or the Sommerfeld coefficient, since the states vary too steeply with energy there for an average to describe them."]}, "run_times": {"relaxation_and_ground_state": ["r²SCAN single point, 13 runs (spin-polarised): from 8 s (9 atoms, 64 k-points) to 22 s (18 atoms, 144 k-points, light settings) on 4 vCPUs (AMD EPYC), summing to 3.1 min.", "r²SCAN single point, 6 runs (18 atoms, spin-polarised): from 8 s (108 k-points, light settings) to 20 s (392 k-points) on 16 vCPUs (AMD EPYC), summing to 74 s.", "r²SCAN relaxation, 2 runs (spin-polarised): 36 s (9 atoms, 294 k-points, 5 steps) and 3.3 min (18 atoms, 150 k-points, 9 steps) on 16 vCPUs (AMD EPYC).", "r²SCAN single point, 7 runs (spin-polarised): from 14 s (18 atoms, 72 k-points, light settings) to 65 s (9 atoms, 784 k-points) on 4 vCPUs (AMD EPYC), summing to 4.1 min.", "r²SCAN relaxation, 2 runs (9 atoms, spin-polarised): 15 s (770 k-points, 4 steps) and 16 s (294 k-points, 7 steps) on 16 vCPUs (AMD EPYC).", "r²SCAN single point with band energies, 3 runs (18 atoms, 392 k-points, spin-polarised): from 16 s (bands at 20 k-points) to 23 s (bands at 289 k-points) on 16 vCPUs (AMD EPYC), summing to 62 s.", "r²SCAN single point with density of states (18 atoms, 72 k-points, 576-point k-mesh for the density of states, spin-polarised): 33 s on 16 vCPUs (AMD EPYC).", "r²SCAN+SOC single point with density of states (18 atoms, 72 k-points, 576-point k-mesh for the density of states): 2.6 min on 16 vCPUs (AMD EPYC).", "r²SCAN+SOC single point with band energies (18 atoms, 72 k-points, bands at 13 k-points): 2.1 min on 16 vCPUs (AMD EPYC).", "Together these used 3.7 vCPU-hours."]}}